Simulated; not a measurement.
{"formula": "Fe3Rh12Al", "space_group": "P4/mmm", "property": "electric field gradients and quadrupole couplings", "method": {"name": "r²SCAN", "program": "dft", "known_error": "In our tests on 74 crystals, none a known magnet or with a U, 83 quadrupole couplings lay typically 10% from the measured ones, but small ones can be far off, and in four salts with nearly degenerate d orbitals Fe's Mössbauer splittings were mostly 1.6 to 3 times too large."}, "notes": ["The gradients are for atoms at rest. Vzz is the tensor's principal value of largest size. A coupling is the size of eQVzz/h, for the isotope's tabulated quadrupole moment Q (Stone, IAEA, INDC(NDS)-0833, 2021). A site's number counts its element's sites in the structure's order.", "The remaining notes are on the crystal's structure and ground state.", "r²SCAN puts the magnetic metals Cr, Fe and Co too low in energy beside many of their compounds, so one that has been made can seem unstable, most of all where that element is among its competing phases.", "r²SCAN can give a metal moments that are too large, or that the real one lacks, and can choose the wrong order."], "caution": "Some of these results are doubtful; see the notes after them.", "structure": {"cell": {"a": 3.784, "c": 15.106}, "sites": [["Fe", "1a", 0, 0, 0], ["Fe", "2g", 0, 0, 0.2506], ["Rh", "1c", 0.5, 0.5, 0], ["Rh", "1d", 0.5, 0.5, 0.5], ["Rh", "2h", 0.5, 0.5, 0.249], ["Rh", "4i", 0, 0.5, 0.1247], ["Rh", "4i", 0, 0.5, 0.3736], ["Al", "1b", 0, 0, 0.5]], "relaxed_in": "r²SCAN", "starting_structure": "a calculated one from the Alexandria database"}, "values": {"sites": {"Fe1": {"Vzz_1e21_V_per_m2": -0.18, "asymmetry": 0.0}, "Fe2": {"Vzz_1e21_V_per_m2": 0.12, "asymmetry": 0.0}, "Rh1": {"Vzz_1e21_V_per_m2": null}, "Rh2": {"Vzz_1e21_V_per_m2": -2.27, "asymmetry": 0.0}, "Rh3": {"Vzz_1e21_V_per_m2": -0.97, "asymmetry": 0.0}, "Rh4": {"Vzz_1e21_V_per_m2": -1.04, "asymmetry": 0.45}, "Rh5": {"Vzz_1e21_V_per_m2": -1.5, "asymmetry": 0.07}, "Al": {"Vzz_1e21_V_per_m2": -0.07, "asymmetry": 0.0, "Vzz_axis": "along c", "isotope": "27Al", "quadrupole_coupling_size_MHz": 0.253, "highest_NQR_line_MHz": 0.076}}}, "ground_state": {"method": "r²SCAN", "program": "dft", "energy_above_hull_meV_per_atom": 44, "magnetic_order": "ferrimagnetic", "kind_of_order_is_decided_in_this_method": false}, "notes_on_the_results": {"notes": ["In 10²¹ V/m², Vzz comes out as +0.03 (asymmetry 0.00) at Rh1. That isn't given as a value, since it changes much with the k-points.", "At Al, a coarser mesh of k-points changes the gradient by 9%.", "By Löwdin's projections, Al's p orbital along the axis of Vzz holds 0.79 electrons, and the two across it 0.74 each on average. These counts move charge from anions to cations, so they compare only between sites with like neighbours, and to about 0.03 electron. In our tests an imbalance of under 0.2 electron followed the gradient poorly.", "At Fe1, Fe2, Rh2, Rh3, Rh4 and Rh5, a coarser mesh of k-points may change the gradient by up to a quarter, or by 0.04 × 10²¹ V/m² where it is small.", "The gradients are those of the magnetic state, whose order, uneven filling of the orbitals or slight distortion can give a site a gradient or an asymmetry that the structure's symmetry forbids. Where it makes a site's atoms differ, the largest is given. Vzz runs from +0.09 to +0.12 at Fe2, from −0.97 to −0.21 at Rh3 and from −1.04 to −0.38 at Rh4. An NQR line leaves out the hyperfine field of that order, which would split it.", "The remaining notes are on the crystal's structure and ground state.", "The magnetic order is undecided, since the lowest states are too close to rank with confidence.", "In its magnetic order, a distortion shifts atoms by up to 0.01 Å, which is averaged out in the structure that is given."]}, "run_times": {"this_property": ["r²SCAN single point with electric field gradients, 2 runs (16 atoms, spin-polarised): 1.7 min (864 k-points) and 2.8 min (392 k-points) on 16 vCPUs (Intel Xeon).", "r²SCAN single point (16 atoms, 1,296 k-points, spin-polarised): 4.5 min on 16 vCPUs (Intel Xeon).", "Together these used 2.4 vCPU-hours."]}}